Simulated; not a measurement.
{"formula": "MgPtPuO6", "space_group": "P-31c", "property": "magnetic ground state among collinear orders", "method": {"name": "r²SCAN", "program": "dft", "known_error": "On compounds of Ce, Yb and the actinides in our tests, it told rightly whether a magnet has a net moment or is an antiferromagnet in 29 of 41, and gave moments to 30 of 43 that have no magnetic order."}, "notes": ["The moments are spins alone, and a site's is that within a sphere whose radius is about 0.4 of its atom's shortest bond.", "The values with spin–orbit coupling rest on a further run, with no atom moved and the spins started along c. All the others leave it out. A small change in an actinide's spin doesn't show that the coupling matters little.", "A partly filled 5f shell has several states in r²SCAN, and a calculation can end in one that is up to 0.1 eV per atom above the lowest, with another gap and another ranking of the magnetic orders.", "The moments on plutonium are the spins alone, without the orbital moment, which opposes the spin and is usually as large or larger. The real moments on plutonium, and their order, may be quite different, or they may vanish.", "The fillings of the 5f orbitals in these states weren't compared, so some of the difference between them may not be a coupling of the spins.", "r²SCAN puts the filled 5f levels of plutonium too high and the empty ones too low, so the real gap may be much wider than r²SCAN's, as it was by 1.5 to 2 eV in our tests of three dioxides.", "The ground state's two gaps alone don't show whether spin–orbit coupling has inverted the bands.", "With spin–orbit coupling a gap in r²SCAN is usually too narrow, unless the bands are inverted, so it needn't be nearer the real one than the gap without."], "caution": "Some of these results are doubtful; see the notes after them.", "values": {"magnetic_order": "antiferromagnetic", "kind_of_order_is_decided_in_this_method": true, "net_moment_μB_per_formula_unit": 0.0, "site_moments_μB": {"Pt": [0.04, -0.04], "Pu": [2.19, -2.19], "O": [0.08, -0.08]}, "with_spin_orbit": {"sizes_of_spin_moments_μB": {"Pu": 1.96}}, "without_it_on_the_same_k_points": {"sizes_of_spin_moments_μB": {"Pu": 2.19}}, "list_of_orders_from_another_structure_or_filling": [{"order": "the ground state's order (spins opposed in none of the Pu–Pu pairs at 5.18 Å and all at 5.49 Å)", "energy_meV_per_magnetic_atom": -212}, {"order": "spins opposed in none of the Pu–Pu pairs at 5.18 Å and half at 5.49 Å", "energy_meV_per_magnetic_atom": -212}, {"order": "spins opposed in 2/3 of the Pu–Pu pairs at 5.18 Å and 1/3 at 5.49 Å", "energy_meV_per_magnetic_atom": -182}, {"order": "spins opposed in 2/3 of the Pu–Pu pairs at 5.18 Å and half at 5.49 Å", "energy_meV_per_magnetic_atom": -182}, {"order": "parallel spins", "energy_meV_per_magnetic_atom": 0}]}, "structure": {"cell": {"a": 5.202, "c": 9.153}, "sites": [["Mg", "2b", 0, 0, 0], ["Pt", "2c", "1/3", "2/3", 0.25], ["Pu", "2d", "2/3", "1/3", 0.25], ["O", "12i", 0.011, 0.3443, 0.1293]], "relaxed_in": "r²SCAN", "starting_structure": "a calculated one from the Alexandria database"}, "ground_state": {"method": "r²SCAN", "program": "dft", "energy_above_hull_meV_per_atom": 80}, "notes_on_the_results": {"notes": ["By their coarse meshes of k-points, the list's energies can be several meV off.", "Spins are parallel out to 5.20 Å, and opposed in all of the Pu–Pu pairs at 5.47 Å and in all at 7.55 Å. The spins form alternating (001) layers, 4.6 Å apart.", "This is the lowest state found from nine collinear starts. The list's distances and energies, per Pu, are from rougher runs with fewer k-points, on the structure to which parallel spins first relaxed. With the two compared states relaxed and with the full k-points, this state lies 26 meV per Pu below parallel spins. The list leaves out further states, from −181 up. In the list, the state at 0 is a metal.", "Parallel spins gain 192 meV per Pu on leaving the crystal's symmetry, under which the electrons share a degenerate level's orbitals equally. That comes from filling some of those orbitals rather than others, together with the distortion, and mostly from the filling if the atoms hardly move. The comparison of the orders allows for it.", "Spin–orbit coupling, which the search of orders leaves out, splits an f shell's levels by itself, so the real crystal may gain nothing by distorting.", "The list is from before parallel spins gained 192 meV per Pu, so its differences hold much of that gain, and aren't couplings of the spins."]}}